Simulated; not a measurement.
{"formula": "Ca2Au6GeSi", "space_group": "Pmmn", "property": "Bader charges", "method": {"name": "r²SCAN, with Bader's analysis of the density", "program": "our DFT code", "known_error": "In our tests on over 100 crystals, our DFT code's and VASP's mean charges of an element differed by 0.01 e in the median, and by about 0.3 e at most, in perchlorates, where our DFT code's match a calculation with all the electrons."}, "notes": ["Sites are numbered by element in the order of the structure's list, and are given only where an element's atoms differ by 0.05 e or more.", "A Bader charge is not an oxidation state: in a salt it's usually smaller, and in an alloy it also counts how the atoms share the space.", "Our own script averages the atoms' charges, and gives any maximum of the density on a bond between two like atoms of a non-metal or metalloid to those atoms.", "Electrons between the atoms, as in an electride, count as an atom's unless the density has a maximum there.", "The values leave out spin–orbit coupling."], "values": {"mean_charges_e": {"Ca": 1.51, "Au": -0.69, "Ge": 0.2, "Si": 0.94}, "charges_of_unlike_sites_e": {"Au1": -0.74, "Au2": -0.46, "Au3": -0.88}, "mean_basin_volumes_Å3": {"Ca": 14.7, "Au": 25.6, "Ge": 19.5, "Si": 12.8}}, "structure": {"origin_choice": 2, "cell": {"a": 5.652, "b": 8.529, "c": 8.944}, "sites": [["Ca", "4e", 0.25, 0.5036, 0.2339], ["Au", "4e", 0.25, 0.007, 0.629], ["Au", "4f", 0.0044, 0.25, 0.4839], ["Au", "4f", 0.5025, 0.25, 0.02], ["Ge", "2a", 0.25, 0.25, 0.7873], ["Si", "2b", 0.25, 0.75, 0.7562]], "relaxed_in": "r²SCAN", "starting_structure": "a calculated one from the Alexandria database"}, "ground_state": {"method": "r²SCAN", "program": "our DFT code", "energy_above_hull_meV_per_atom": 77, "magnetic_order": "none"}, "run_times": {"this_property": ["Our DFT code, r²SCAN single point with Bader charges (20 atoms, 192 k-points): 53 s on 16 vCPUs (Intel Xeon)."]}}